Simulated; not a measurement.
{"formula": "CuScSnTe3", "space_group": "Cmcm", "property": "orbital make-up of the electronic states", "method": {"name": "r²SCAN+rVV10, with Löwdin's projections of the states", "program": "our DFT code", "known_error": "In our tests on 61 crystals, our DFT code and VASP agreed within 0.05 eV on a centre and 1 point on a share nine times in ten, but another choice of orbitals often changes a share by 10 to 60% of itself, and typically moves a centre by 0.1 eV, or by 0.3 for an early metal's d and 0.7 for a metal's p."}, "notes": ["Our DFT code projects the states on free atoms' orbitals, made orthogonal by Löwdin's method, and our own script averages over energy, so counts and shares are approximate.", "A shell's centre is the mean energy of the middle 80% of its filled states, over all its element's atoms, and its marks are the means around their 10% and 90% points. Its count includes its share of the bonds, so a formally empty shell has one too.", "Energies are from the valence-band top, and states are counted down to −12 eV, or −17 for Sc 3d, Sn 5s, Sn 5p, Te 5s and Te 5p. A shell may have gaps between its marks, so its centre is a mean and needn't be a level. Weight in a distant band can pull a mark far out, and the centre too.", "The shares of the highest filled and the lowest empty state are means over any states that are degenerate with them. Those within 0.3 eV can differ, since a flatter band nearby can outweigh that state.", "The rest of the states lies in shells that aren't named, such as most elements' outer s, or in no orbital, as between the atoms. Most metals' empty p shells aren't projected on, so their neighbours' counts and shares take in part of that weight.", "The d shell of Sc is wide enough to take in part of the neighbours' states, so its weight in the filled states can be too high.", "These states are calculated without spin–orbit coupling, which would split Sn 5p and Te 5p, and could mix or swap the make-up of the band edges.", "The remaining notes are on the crystal's structure and ground state.", "r²SCAN+rVV10 puts Cu's and Ag's filled d levels too high, so such a compound's gap is typically 0.6 to 1.1 eV too narrow, and can close.", "With spin–orbit coupling a gap in r²SCAN+rVV10 is usually too narrow, so it needn't be nearer the real one than the gap without."], "values": {"filled_shells": {"Cu 3d": {"electrons_per_atom": 9.8, "centre_eV": -2.69, "lower_mark_eV": -3.7, "upper_mark_eV": -1.4}, "Sc 3d": {"electrons_per_atom": 1.8, "centre_eV": -2.56, "lower_mark_eV": null, "upper_mark_eV": -0.9}, "Sn 5s": {"electrons_per_atom": 1.9, "centre_eV": -6.54, "lower_mark_eV": -9.0, "upper_mark_eV": -1.8}, "Sn 5p": {"electrons_per_atom": 1.8, "centre_eV": null, "lower_mark_eV": null, "upper_mark_eV": -1.6}, "Te 5s": {"electrons_per_atom": 1.8, "centre_eV": -11.53, "lower_mark_eV": -12.2, "upper_mark_eV": -8.2}, "Te 5p": {"electrons_per_atom": 4.6, "centre_eV": -3.0, "lower_mark_eV": -5.3, "upper_mark_eV": -1.0}}, "shares_within_0.3_eV_of_the_valence_band_top_percent": {"Te 5p": 65, "Cu 3d": 16, "Sc 3d": 8, "Sn 5s": 5, "Sn 5p": 3, "Te 5s": 1, "the rest": 3}, "shares_within_0.3_eV_of_the_conduction_band_bottom_percent": {"Sn 5p": 42, "Sc 3d": 32, "Te 5p": 10, "Cu 3d": 2, "Te 5s": 1, "Sn 5s": 1, "the rest": 12}, "shares_of_the_highest_filled_state_percent": {"Te 5p": 77, "Cu 3d": 21, "the rest": 2}, "shares_of_the_lowest_empty_state_percent": {"Sn 5p": 46, "Sc 3d": 28, "Te 5p": 8, "Cu 3d": 3, "the rest": 14}}, "structure": {"cell": {"a": 4.147, "b": 14.167, "c": 10.707}, "sites": [["Cu", "4c", 0, 0.4711, 0.25], ["Sc", "4a", 0, 0, 0], ["Sn", "4c", 0, 0.766, 0.25], ["Te", "4c", 0, 0.084, 0.25], ["Te", "8f", 0, 0.3589, 0.0581]], "relaxed_in": "r²SCAN+rVV10", "starting_structure": "a calculated one from the Open Quantum Materials Database"}, "ground_state": {"method": "r²SCAN+rVV10", "program": "our DFT code", "energy_above_hull_meV_per_atom": 46, "magnetic_order": "none"}, "notes_on_the_results": {"notes": ["Part of Sn 5p lies far down, among the s bands, which pull its lower mark down to −11.1 eV, and can pull its centre too, which comes out at −4.37 eV, so neither is given as a value.", "Part of Sc 3d lies far down, among the s bands, which pull its lower mark down to −7.4 eV, so that isn't given as a value."]}, "run_times": {"this_property": ["Our DFT code, r²SCAN+rVV10 single point with density of states (12 atoms, 192 k-points, 1,176-point k-mesh for the density of states): 48 s on 16 vCPUs (AMD EPYC)."]}}